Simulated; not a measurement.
{"formula": "Ni5Ir3", "space_group": "Cmmm", "property": "magnetic ground state among collinear orders", "method": {"name": "r²SCAN", "program": "dft", "known_error": "On metals of V to Ni other than oxides and halides in our tests, it told rightly whether a magnet has a net moment or is an antiferromagnet in 82 of 96, made strong magnets' net moments 14% too large on average, and gave moments to 13 of 22 that have no magnetic order. Its competing phases and elements may have used one too. Put on one zero, their energies agreed within 0.13 meV per atom in nine of ten, but about one magnetic run in fifty ended in another state."}, "notes": ["The moments are spins alone, and a site's is that within a sphere whose radius is about 0.4 of its atom's shortest bond.", "A label such as Ni1 counts that element's sites, in the structure's order.", "The values with spin–orbit coupling rest on a further run, with no atom moved and the spins started along c. All the others leave it out.", "Moments that are too large can reverse the polarisation's sign, as they do in iron.", "In our tests r²SCAN made most magnetic metals' net moments too large, a few by over half. A weak moment can be several times too large, and even a large one may not be real."], "caution": "Some of these results are doubtful; see the notes after them.", "values": {"magnetic_order": "ferromagnetic", "kind_of_order_is_decided_in_this_method": true, "net_moment_μB_per_formula_unit": 2.68, "magnetisation_T": 0.33, "site_moments_μB": {"Ni1": 0.72, "Ni2": 0.33, "Ni3": 0.37, "Ir1": 0.21, "Ir2": 0.24}, "spin_polarisation_at_fermi_level_percent": -12, "with_spin_orbit": {"sizes_of_spin_moments_μB": {"Ni": {"from": 0.22, "to": 0.61}, "Ir": 0.13}, "net_spin_moment_μB_per_formula_unit": 1.82}, "without_it_on_the_same_k_points": {"sizes_of_spin_moments_μB": {"Ni": {"from": 0.25, "to": 0.64}, "Ir": 0.16}, "net_spin_moment_μB_per_formula_unit": 2.03}, "list_of_orders": [{"order": "parallel spins", "energy_meV_per_magnetic_atom": 0}, {"order": "spins opposed in all of the Ni2–Ni3 pairs at 2.60 Å, none of the Ni2–Ni2 pairs at 3.67 Å and none of the Ni3–Ni3 pairs at 3.67 Å (0.5 μB on only 4/5 of the Ni)", "energy_meV_per_magnetic_atom": 6.4}, {"order": "spins opposed in half of the Ni2–Ni2 pairs at 3.67 Å (0.4 μB on only 3/5 of the Ni)", "energy_meV_per_magnetic_atom": 9.1}, {"order": "spins opposed in all of the Ni1–Ni3 pairs at 2.54 Å and half of the Ni3–Ni3 pairs at 3.67 Å (0.3 μB on only 3/5 of the Ni)", "energy_meV_per_magnetic_atom": 11.7}]}, "structure": {"cell": {"a": 7.12, "b": 7.333, "c": 3.677}, "sites": [["Ni", "2a", 0, 0, 0], ["Ni", "4e", 0.25, 0.25, 0], ["Ni", "4h", 0.2461, 0, 0.5], ["Ir", "2b", 0.5, 0, 0], ["Ir", "4j", 0, 0.2466, 0.5]], "relaxed_in": "r²SCAN", "starting_structure": "a calculated one from the Alexandria database"}, "ground_state": {"method": "r²SCAN", "program": "dft", "energy_above_hull_meV_per_atom": 67}, "notes_on_the_results": {"notes": ["By their coarse meshes of k-points, the list's energies can be several meV off.", "The polarisation is averaged over about 0.1 eV, and is negative since it favours the minority spin.", "This is the lowest state found from 22 collinear starts. The list's distances and energies, per magnetic atom, are from rougher runs with fewer k-points, on the structure relaxed from parallel spins. With the two compared states relaxed and with the full k-points, the best other state lies 6.9 meV per magnetic atom higher. The list leaves out further states, from +12.6 up. The atoms that count as magnetic here are 3/5 of the Ni."]}}